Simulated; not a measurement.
{"material": "amorphous Ge₁₁Si₅Te₆₈Se₁₆", "family": "infrared chalcogenide glasses", "design": {"base": "Te", "second": "Ge", "second_percent": 11, "third": "Se", "third_percent": 16, "fourth": "Si", "fourth_percent": 5}, "nominal_atomic_percent": {"Ge": 11.0, "Se": 16.0, "Si": 5.0, "Te": 68.0}, "method": "One cell of this glass, which learned potentials quenched from the melt and DFT then relaxed. One cell's values scatter about the glass's. The melts were cooled under a load, which was chosen to bring six trial glasses near their measured densities. So fast a quench leaves more disorder than a real glass has, and the composition may really crystallise or unmix. VASP then calculated the cells in r²SCAN+rVV10 at one k-point, without spin. A cell counts as relaxed if no force is over 0.15 eV/Å. A learned potential proposes how the ions follow a strain or a field, and directions in which it slides are pinned. That can leave one cell's modulus a fifth too high. The moduli are Voigt's averages, an upper bound. Neighbours are counted within 0.4 Å of the sum of their covalent radii but not across four-membered rings, and their means are over the atoms. The mean bond length averages each kind of bond's median. The formation energy is from the elements' crystals and molecules, whose runs had their own cutoff and k-meshes, with no correction. The electrons' responses are plain r²SCAN's. The spectrum is of independent electrons on a finer mesh, with the empty bands raised by HSE06's shift. Tauc's line is fitted where α is 100,000 to 400,000 per cm. The index is at 1550 nm, from that spectrum alone. The index leaves out the defects' absorption, below the Tauc gap or under 0.25 eV in r²SCAN. A nearly gapless cell's index can be a fifth from the others'.", "check_against_measurements": {"summary": "Against measurements on chalcogenide films and glasses, this method's mean error, and its root-mean-square error in a change, were: density 3% low and 4% (32 cases, and 1 with no value); Young's modulus 14% low and 20% (32 cases); index 7% high and 11% (18 cases); dielectric constant κ 4% high and 24% (8 cases, and 2 with no value); Tauc gap 22% low and 29% (27 cases). Over amorphous materials of all sorts, they were 1% high and 2% for 50 bond lengths, and 1% high and 13% for 53 coordination numbers. Between like materials the Tauc gap did no better than predicting no change. There were too few cases to judge dielectric constant κ. No formation energy or thermal conductivity was compared.", "properties": {"density": {"bar": "met", "least_change_taken_as_resolved": "10%"}, "Young's modulus": {"bar": "missed, with an error in a change of 20%, against a bar of 13% and 44% for predicting no change", "least_change_taken_as_resolved": "22%"}, "refractive index": {"bar": "missed, with an error in a change of 11%, against a bar of 3.5% and 22% for predicting no change", "least_change_taken_as_resolved": "13%"}, "mean bond length": {"bar": "missed, with an error in a change of 2.7% among films, against a bar of 2% and 22% for predicting no change", "least_change_taken_as_resolved": "4%"}, "mean coordination number": {"bar": "missed, with an error in a change of 13% (15% among films), against a bar of 10% and 69% for predicting no change", "least_change_taken_as_resolved": "17%"}}, "failed": {"Tauc gap, between like materials": "an error in a change of 29%, against a bar of 9% and 24% for predicting no change"}}, "atoms_in_the_cell": {"Ge": 11, "Se": 16, "Si": 5, "Te": 68}, "density_g_per_cm3": 5.097, "youngs_modulus_gpa": 17.786, "mean_coordination": 2.38, "mean_bond_length_angstrom": 2.638, "formation_energy_ev_per_atom": 0.0, "static_dielectric_constant": 21.967, "refractive_index": 3.807, "tauc_gap_ev": 0.771, "bulk_modulus_gpa": 13.997, "shear_modulus_gpa": 6.903, "electronic_dielectric_constant": 12.661, "hse06_gap_between_levels_at_gamma_ev": 1.109, "failures": [], "structure_from_the_learned_potential": {"cubic_cell_side_angstrom": 15.102, "positions_angstrom": {"Ge": [[13.856, 8.768, 3.853], [5.18, 11.128, 2.17], [1.383, 11.296, 8.667], [1.76, 12.186, 12.087], [0.71, 0.051, 14.715], [9.696, 2.782, 2.013], [1.789, 3.52, 13.843], [9.348, 2.269, 5.827], [3.969, 0.491, 12.573], [1.462, 6.824, 3.188], [8.641, 1.335, 11.309]], "Se": [[8.883, 14.801, 9.577], [8.41, 0.837, 2.589], [10.272, 0.078, 6.177], [1.963, 1.877, 0.468], [15.035, 5.162, 9.9], [1.627, 7.464, 12.403], [14.173, 6.545, 3.102], [5.165, 9.262, 3.594], [9.806, 3.103, 8.004], [6.907, 12.776, 2.41], [3.41, 12.536, 3.009], [11.073, 4.699, 10.942], [6.968, 2.175, 5.772], [4.703, 0.837, 3.132], [0.057, 9.476, 9.598], [13.272, 7.79, 12.063]], "Si": [[6.666, 1.97, 3.511], [10.398, 0.905, 8.311], [14.903, 6.144, 11.936], [5.251, 13.764, 3.627], [0.082, 9.047, 11.854]], "Te": [[14.328, 0.401, 12.618], [3.581, 4.557, 9.08], [5.633, 1.717, 14.252], [5.321, 7.335, 12.223], [3.547, 5.229, 14.69], [12.779, 6.181, 8.834], [3.339, 7.303, 8.897], [7.889, 0.303, 13.634], [12.433, 10.718, 8.348], [11.159, 1.883, 11.893], [3.9, 3.729, 6.419], [12.869, 12.187, 4.695], [14.62, 13.935, 1.546], [2.271, 7.507, 5.61], [8.515, 7.32, 5.835], [4.93, 6.174, 5.3], [10.087, 7.764, 8.099], [11.615, 11.579, 0.806], [0.852, 11.398, 6.174], [6.505, 10.937, 6.253], [2.854, 13.643, 14.022], [8.051, 11.281, 8.548], [8.094, 4.191, 0.463], [11.661, 1.712, 0.713], [3.922, 10.737, 8.871], [0.209, 10.426, 2.505], [5.93, 7.387, 7.657], [7.082, 3.167, 10.391], [13.588, 3.284, 1.809], [1.306, 3.33, 5.239], [5.603, 4.423, 12.651], [5.389, 10.351, 14.776], [8.777, 12.182, 12.77], [2.141, 2.114, 11.633], [6.357, 7.767, 0.072], [3.243, 14.931, 7.021], [10.376, 10.605, 11.171], [6.969, 8.778, 10.463], [6.332, 4.289, 2.637], [9.006, 6.586, 10.348], [14.734, 8.57, 6.327], [11.754, 14.297, 13.127], [13.437, 5.908, 6.215], [14.175, 15.017, 7.031], [1.093, 1.591, 7.915], [14.463, 4.473, 13.779], [10.579, 7.074, 2.662], [5.006, 1.129, 8.864], [13.677, 1.858, 4.228], [0.847, 13.453, 10.034], [7.492, 8.36, 2.81], [10.519, 3.934, 4.226], [2.265, 4.425, 2.734], [5.172, 14.233, 10.726], [10.504, 4.812, 13.493], [10.032, 7.512, 13.759], [3.754, 10.566, 11.627], [12.103, 7.678, 0.424], [11.049, 13.259, 2.903], [9.05, 10.88, 0.104], [1.797, 8.512, 1.231], [0.757, 0.246, 3.565], [5.984, 13.691, 6.062], [15.07, 10.948, 13.498], [10.333, 11.749, 6.906], [11.391, 9.368, 4.19], [12.746, 0.973, 9.286], [12.292, 12.501, 10.55]]}}, "structure_relaxed_by_dft": {"cubic_cell_side_angstrom": 15.247, "positions_angstrom": {"Ge": [[13.583, 8.852, 4.135], [5.57, 11.229, 2.273], [1.446, 11.385, 8.779], [1.802, 12.346, 12.245], [0.717, 0.179, 14.76], [9.765, 2.823, 2.299], [1.78, 3.559, 13.954], [9.393, 2.156, 6.105], [4.094, 0.473, 12.827], [1.227, 7.144, 3.146], [8.861, 1.394, 11.657]], "Se": [[9.172, 15.02, 9.902], [8.577, 0.812, 2.911], [10.497, 0.052, 6.519], [1.988, 1.946, 0.468], [15.137, 5.147, 10.221], [1.602, 7.583, 12.641], [14.104, 6.697, 3.26], [6.411, 9.249, 3.404], [9.865, 3.153, 8.213], [7.173, 12.976, 2.552], [3.82, 12.283, 3.551], [11.074, 5.003, 11.247], [7.001, 2.014, 6.072], [4.819, 0.64, 3.33], [0.198, 9.49, 9.767], [13.394, 7.906, 12.262]], "Si": [[6.729, 1.813, 3.804], [10.62, 1.018, 8.602], [14.991, 6.246, 12.235], [5.526, 13.782, 3.931], [0.068, 9.185, 12.024]], "Te": [[14.776, 0.577, 12.486], [4.017, 4.154, 8.423], [5.729, 1.69, 14.537], [5.282, 6.851, 11.342], [3.448, 5.34, 14.737], [12.928, 6.007, 9.006], [2.997, 6.249, 9.916], [8.044, 0.32, 13.953], [12.742, 10.6, 8.478], [11.38, 2.107, 12.179], [4.151, 4.305, 5.593], [13.228, 12.679, 4.868], [14.344, 14.218, 1.124], [2.261, 7.988, 5.429], [8.268, 6.347, 6.235], [4.795, 6.958, 4.497], [10.24, 7.557, 7.749], [11.685, 11.399, 1.013], [0.766, 11.52, 6.313], [6.099, 11.023, 6.43], [2.828, 13.84, 14.262], [8.175, 11.303, 8.447], [8.074, 4.115, 0.806], [11.682, 1.903, 0.829], [4.014, 10.86, 9.06], [14.964, 10.608, 2.747], [6.049, 7.85, 7.276], [7.322, 3.215, 10.738], [13.769, 3.185, 2.029], [1.495, 3.48, 4.964], [5.531, 4.444, 12.831], [5.177, 10.963, 14.943], [8.899, 12.595, 12.792], [2.353, 2.167, 11.735], [5.62, 8.246, 14.86], [3.416, 0.148, 7.239], [10.276, 10.992, 10.975], [7.12, 8.999, 9.704], [6.35, 4.181, 2.971], [9.297, 6.869, 10.235], [14.725, 8.562, 6.49], [12.203, 14.701, 13.083], [13.792, 5.814, 6.44], [14.541, 0.032, 7.433], [1.303, 1.924, 7.978], [14.587, 4.554, 14.064], [10.654, 6.75, 2.731], [5.23, 1.004, 9.202], [14.045, 1.654, 4.342], [0.814, 13.546, 10.099], [7.719, 8.144, 1.397], [10.542, 3.918, 4.554], [2.042, 4.765, 2.491], [5.276, 14.239, 11.07], [9.446, 5.19, 13.259], [9.868, 7.787, 14.088], [3.579, 10.476, 11.815], [12.083, 7.435, 0.475], [11.373, 13.459, 2.904], [9.175, 11.173, 15.185], [1.26, 8.839, 1.171], [0.522, 14.911, 3.359], [6.24, 13.848, 6.347], [15.165, 11.132, 13.61], [11.106, 11.572, 6.433], [10.973, 9.004, 4.453], [12.99, 1.322, 9.495], [12.48, 12.615, 10.419]]}}, "run_times": ["melt and quench on a learned NEP in LAMMPS, and an anneal on PET-MAD-S 1.6, 6 runs (100 atoms): 645 to 1,289 s each on 4 vCPUs (AMD EPYC, Intel Xeon).", "r²SCAN+rVV10 relaxation in VASP, 6 runs (100 atoms): 1,452 to 3,169 s each on 16 vCPUs (AMD EPYC, Intel Xeon).", "r²SCAN response to a field in VASP, with no result, 2 runs: 108 to 248 s each on 16 vCPUs (AMD EPYC).", "r²SCAN+rVV10 elastic constants in VASP, 6 runs (100 atoms): 1,220 to 1,655 s each on 16 vCPUs (AMD EPYC, Intel Xeon).", "HSE06 levels in VASP, 4 runs (100 atoms): 247 to 334 s each on 16 vCPUs (AMD EPYC).", "r²SCAN optical spectrum in VASP, 4 runs (100 atoms): 827 to 1,310 s each on 16 vCPUs (AMD EPYC).", "r²SCAN response to a field in VASP, 2 runs (100 atoms): 1,619 to 3,864 s each on 16 vCPUs (Intel Xeon).", "r²SCAN+rVV10 force constants in VASP, 2 runs (100 atoms): 648 to 854 s each on 16 vCPUs (AMD EPYC, Intel Xeon)."]}